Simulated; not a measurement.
{"material": "amorphous SiO₂/largely crystalline HfO₂ with an oxide layer of 75% U and 25% Yb", "family": "dipole layers between amorphous silica and largely crystalline hafnia", "design": {"dopant": "U", "codopant": "Yb", "share": 25}, "added_cations_1e14_per_cm2": {"U": 5.44, "Yb": 1.81}, "method": "Learned potentials made this structure. NEP89 quenched the two films, and PET-MAD relaxed them, and then, with every mass set to 25 u, melted the middle of the stack at 5000 K, held it at 3200 K for 4.5 ps, cooled it to 1400 K in 9 ps and then to 100 K, and relaxed it. r²SCAN in VASP at 420 eV (PAW, Γ point, dipole correction) then relaxed it for up to 12 steps, towards 0.12 eV/Å. Atoms tagged 0 stayed where the potentials put them, and those tagged 2 moved as one body. A threshold shift is the vacuum step of a blank, which is the same stack with a layer of HfO₂, less this stack's. The learned potential is poor for open 4f shells, so it melted Lu in place of Yb, and only the DFT relaxation tells the two apart. There Yb is trivalent, with its 4f electrons held in the core, so their levels are left out of the gap. Our DFT code has no PAW file of Eu, Gd or Yb with 4f in the core, so VASP calculated these cells. The undoped ones are our DFT code's.", "check_against_measurements": "This method missed its check: for six elements, differences between mean shifts were 0.32 V off, where 0.25 was allowed and predicting no change gives 0.44. That supports a large change's direction, and not its size. The other quantities are unchecked. No measured shift was compared for U. No measured shift was compared for Yb.", "limits": "There is no silicon channel, gate metal or fixed charge, and the layer was put at the interface by hand. The potentials have no explicit long-range electrostatics. PET-MAD's energies favour large dipoles more than r²SCAN's do, so it probably exaggerates differences between layers. The slab's free faces can set its gap. The melt's height is fixed by an assumed volume for each oxide, which the added thickness mostly repeats.", "note": "This is one small glass. Its step scatters from glass to glass by 0.6 to 1.2 V, depending on the layer, so only the mean of many is a prediction. A state's shares are of its weight inside VASP's PAW spheres, and another division would give other shares.", "zero_of_the_shifts": "The blank only adds HfO₂ to HfO₂, which should shift nothing, yet its vacuum step lies 0.26 ± 0.05 V from that of the stack with no layer, for an unknown cause. So the zero of these shifts is unsure by about that much, and those from the blank were mostly more negative than the measured ones. This layer's mean shift is negative from the blank and positive from the stack with no layer, so the calculation doesn't show which way it moves a threshold.", "threshold_shift_of_all_cells_V": {"mean": -0.079, "standard_error": 0.065, "cells": 127, "mean_from_the_stack_with_no_layer": 0.186}, "r2SCAN": {"vacuum_step_hafnia_less_silica_eV": -1.035, "slab_gap_eV": 1.242, "highest_filled_state_shares": {"Si": 0.0, "O": 0.94, "Hf": 0.05, "Yb": 0.0, "U": 0.0}, "lowest_empty_state_shares": {"Si": 0.0, "O": 0.04, "Hf": 0.0, "Yb": 0.0, "U": 0.95}, "threshold_shift_V": -1.057, "largest_force_left_eV_per_angstrom": 1.314, "dopants": {"U": {"effective_coordination_number": 4.66, "oxygen_bond_angstrom": 2.033, "share_of_its_oxygens_on_Si": 0.2, "share_of_its_oxygens_on_Hf": 0.57}, "Yb": {"effective_coordination_number": 4.28, "oxygen_bond_angstrom": 2.145, "share_of_its_oxygens_on_Si": 0.33, "share_of_its_oxygens_on_Hf": 0.44}}, "Si_O_Si_bridges": 43, "oxygens_on_one_Si": 10, "O_O_bonds": 0}, "structure_from_the_learned_potentials": {"cell_angstrom": [10.5, 10.5, 30.0], "elements": "Si O Si Si Si O O O O Si O O Si O O O O O Si O O Si O O Si Si O Si O Si O O O O Si O O Si O Si O O O Si Si O Si Si Si O Si O O O Si O O O O O O O O Si O O O O O Si O O O Hf Hf Hf Hf Hf Hf O Hf O Hf O O O O O Hf Hf O O O O Hf O O O Hf O O O O O Hf O O O O Hf Hf Hf Hf O O O O O O O O Hf O Hf O O O Hf O O O O Hf O O O O Hf O Hf O O Hf O O O O O O O O O O O O Yb O U O O U O O U U O O Yb O U U O O", "tags": "11110110001110111110001100100110001001000111100100111100011001000011011112122121111121212221122221111212121121221211221111211221112211222222122211111111111111111111111111111", "positions_angstrom": [[8.466, 7.193, 14.952], [5.218, 8.015, 11.765], [5.718, 9.041, 10.673], [2.171, 7.038, 9.329], [8.864, 7.868, 6.279], [7.914, 1.716, 12.13], [2.4, 7.96, 10.606], [5.533, 2.681, 6.616], [7.373, 4.471, 5.976], [2.384, 2.802, 8.832], [0.556, 4.446, 11.927], [9.362, 4.282, 10.147], [4.419, 7.324, 12.975], [10.433, 10.126, 8.507], [3.366, 1.793, 9.641], [8.66, 1.122, 9.718], [8.744, 7.898, 10.598], [6.036, 1.633, 10.109], [7.787, 7.512, 9.326], [9.747, 3.645, 5.327], [7.304, 3.575, 8.42], [9.928, 2.061, 5.707], [1.085, 10.422, 14.611], [6.342, 8.215, 9.44], [4.35, 5.27, 8.736], [6.373, 3.944, 7.127], [9.365, 9.834, 12.401], [0.784, 9.171, 7.495], [3.167, 4.187, 8.617], [1.803, 8.446, 12.016], [3.441, 2.64, 14.923], [6.188, 0.344, 5.597], [8.029, 0.079, 7.443], [1.421, 7.861, 8.18], [0.458, 4.461, 10.328], [2.064, 2.247, 7.368], [4.922, 0.519, 7.95], [4.498, 4.442, 11.735], [10.311, 8.581, 6.358], [8.949, 4.845, 6.109], [3.718, 6.763, 8.815], [2.919, 7.984, 13.137], [9.87, 6.773, 15.623], [8.421, 4.639, 8.92], [4.699, 0.907, 9.498], [1.906, 10.106, 6.812], [2.13, 1.106, 6.235], [7.416, 0.999, 10.756], [5.07, 1.144, 6.45], [5.334, 5.141, 7.467], [1.722, 3.713, 12.766], [7.681, 8.398, 15.801], [4.489, 9.992, 10.24], [7.571, 5.919, 9.362], [7.746, 10.481, 5.837], [3.649, 1.097, 5.652], [9.071, 6.394, 5.604], [4.956, 4.881, 10.232], [4.353, 5.742, 12.687], [9.815, 1.931, 7.336], [0.899, 1.515, 5.236], [3.034, 3.734, 11.792], [9.45, 4.824, 7.666], [9.256, 0.728, 8.275], [8.181, 7.773, 7.764], [7.981, 8.925, 5.397], [0.369, 7.733, 12.189], [4.057, 10.385, 15.545], [8.751, 1.072, 5.12], [9.32, 8.272, 12.127], [6.926, 10.006, 11.171], [1.061, 3.098, 9.679], [9.638, 10.224, 17.384], [7.175, 9.299, 24.451], [5.378, 6.298, 18.043], [8.925, 6.715, 23.352], [5.423, 1.463, 23.35], [3.771, 5.627, 20.73], [5.423, 6.712, 23.353], [9.645, 5.363, 19.427], [6.91, 8.359, 20.854], [7.382, 3.513, 14.217], [7.596, 5.307, 20.076], [2.747, 5.928, 16.375], [1.922, 0.094, 24.821], [5.094, 9.235, 20.686], [0.178, 5.306, 22.873], [3.415, 2.747, 17.555], [0.174, 9.302, 24.452], [1.923, 6.713, 23.357], [0.17, 0.056, 22.868], [7.671, 3.466, 20.474], [2.019, 1.275, 21.169], [3.672, 0.051, 22.866], [0.174, 4.049, 24.454], [7.175, 2.576, 23.062], [1.921, 2.9, 24.877], [5.573, 6.783, 21.337], [8.086, 9.128, 17.854], [3.725, 6.799, 19.103], [8.581, 6.936, 21.153], [8.925, 8.15, 24.879], [5.413, 1.322, 21.236], [5.423, 0.092, 24.822], [7.206, 1.604, 20.086], [0.175, 7.832, 23.062], [1.882, 6.596, 21.191], [1.074, 7.102, 18.424], [8.922, 0.092, 24.826], [5.643, 9.036, 15.604], [8.925, 1.464, 23.351], [3.674, 9.299, 24.45], [0.179, 0.332, 20.673], [1.924, 8.153, 24.88], [7.565, 9.952, 19.716], [7.31, 5.203, 17.976], [7.176, 0.049, 22.866], [3.673, 7.825, 23.064], [0.5, 1.616, 19.041], [4.68, 7.955, 17.017], [5.983, 2.317, 15.875], [4.856, 1.153, 17.25], [0.173, 2.584, 23.059], [1.932, 3.047, 18.827], [8.919, 1.51, 15.102], [7.175, 7.826, 23.063], [8.921, 5.342, 24.823], [0.128, 7.058, 20.239], [9.011, 1.223, 21.188], [5.711, 1.851, 18.802], [5.424, 2.9, 24.876], [3.67, 5.299, 22.87], [10.18, 5.926, 17.439], [9.095, 7.488, 18.108], [7.171, 5.3, 22.868], [3.673, 2.576, 23.062], [5.422, 5.341, 24.826], [3.672, 4.048, 24.453], [8.925, 2.9, 24.879], [1.921, 1.465, 23.348], [2.792, 3.986, 20.258], [5.424, 8.151, 24.877], [7.174, 4.048, 24.451], [1.924, 5.343, 24.833], [1.143, 4.319, 17.61], [7.458, 5.93, 15.214], [6.349, 10.197, 17.142], [1.254, 2.176, 13.07], [8.241, 1.929, 18.124], [0.978, 1.97, 16.224], [9.197, 4.073, 16.537], [1.812, 10.05, 12.128], [5.442, 5.002, 19.632], [3.617, 10.48, 18.392], [6.716, 7.498, 19.062], [2.806, 8.392, 18.169], [5.499, 3.383, 12.458], [2.668, 0.471, 13.883], [5.212, 7.627, 14.302], [10.229, 9.004, 20.277], [9.806, 1.772, 17.002], [1.905, 4.599, 14.093], [5.206, 4.898, 16.468], [6.289, 1.926, 13.717], [2.991, 4.22, 15.843], [8.525, 7.515, 13.348], [2.37, 9.322, 20.206], [9.831, 1.086, 13.285], [4.229, 0.925, 12.97], [3.765, 0.137, 20.592], [7.186, 4.172, 16.209], [6.491, 0.12, 14.203], [1.209, 5.765, 9.701]]}, "structure_after_r2SCAN": {"cell_angstrom": [10.5, 10.5, 30.0], "elements": "Si O Si Si Si O O O O Si O O Si O O O O O Si O O Si O O Si Si O Si O Si O O O O Si O O Si O Si O O O Si Si O Si Si Si O Si O O O Si O O O O O O O O Si O O O O O Si O O O Hf Hf Hf Hf Hf Hf O Hf O Hf O O O O O Hf Hf O O O O Hf O O O Hf O O O O O Hf O O O O Hf Hf Hf Hf O O O O O O O O Hf O Hf O O O Hf O O O O Hf O O O O Hf O Hf O O Hf O O O O O O O O O O O O Yb O U O O U O O U U O O Yb O U U O O", "tags": "11110110001110111110001100100110001001000111100100111100011001000011011112122121111121212221122221111212121121221211221111211221112211222222122211111111111111111111111111111", "positions_angstrom": [[8.362, 7.539, 14.934], [5.185, 7.956, 11.706], [5.73, 9.041, 10.69], [2.186, 7.075, 9.33], [8.864, 7.868, 6.279], [7.93, 1.756, 12.127], [2.315, 8.084, 10.561], [5.533, 2.681, 6.616], [7.373, 4.471, 5.976], [2.384, 2.802, 8.832], [0.656, 4.645, 11.915], [9.385, 4.263, 10.162], [4.528, 7.188, 12.944], [10.433, 10.126, 8.507], [3.373, 1.795, 9.641], [8.662, 1.118, 9.724], [8.79, 7.982, 10.594], [6.066, 1.612, 10.069], [7.823, 7.538, 9.334], [9.747, 3.645, 5.327], [7.304, 3.575, 8.42], [9.928, 2.061, 5.707], [0.886, 10.841, 14.662], [6.384, 8.252, 9.446], [4.35, 5.27, 8.736], [6.373, 3.944, 7.127], [9.543, 10.007, 12.281], [0.784, 9.171, 7.495], [3.167, 4.187, 8.617], [1.917, 8.282, 12.118], [3.357, 2.623, 15.593], [6.188, 0.344, 5.597], [8.029, 0.079, 7.443], [1.421, 7.861, 8.18], [0.478, 4.518, 10.312], [2.064, 2.247, 7.368], [4.922, 0.519, 7.95], [4.694, 4.432, 11.721], [10.311, 8.581, 6.358], [8.949, 4.845, 6.109], [3.718, 6.763, 8.815], [2.918, 7.32, 12.978], [9.747, 7.133, 15.646], [8.433, 4.635, 8.934], [4.709, 0.908, 9.496], [1.906, 10.106, 6.812], [2.13, 1.106, 6.235], [7.417, 0.998, 10.765], [5.07, 1.144, 6.45], [5.334, 5.141, 7.467], [1.802, 3.884, 12.738], [7.568, 8.765, 15.746], [4.51, 10.01, 10.272], [7.633, 5.941, 9.406], [7.746, 10.481, 5.837], [3.649, 1.097, 5.652], [9.071, 6.394, 5.604], [5.011, 4.915, 10.202], [4.84, 5.631, 12.778], [9.815, 1.931, 7.336], [0.899, 1.515, 5.236], [3.145, 3.926, 11.836], [9.45, 4.824, 7.666], [9.256, 0.728, 8.275], [8.181, 7.773, 7.764], [7.981, 8.925, 5.397], [0.38, 7.796, 12.249], [3.87, 10.492, 15.542], [8.751, 1.072, 5.12], [9.385, 8.431, 12.089], [6.937, 10.008, 11.223], [1.093, 3.127, 9.726], [9.335, 10.848, 17.119], [7.081, 10.109, 24.365], [5.297, 6.821, 18.072], [8.831, 7.524, 23.266], [5.328, 2.273, 23.263], [3.624, 6.364, 20.727], [5.329, 7.522, 23.267], [9.495, 5.962, 19.474], [6.818, 9.017, 20.762], [7.07, 4.034, 14.192], [7.449, 5.89, 20.164], [2.348, 6.184, 16.327], [1.828, 0.904, 24.734], [5.07, 10.037, 20.672], [0.084, 6.116, 22.787], [3.08, 3.122, 18.044], [0.08, 10.111, 24.366], [1.829, 7.523, 23.27], [0.076, 0.865, 22.782], [7.506, 4.026, 20.312], [1.849, 2.181, 20.974], [3.578, 0.86, 22.779], [0.08, 4.859, 24.368], [7.081, 3.386, 22.976], [1.827, 3.709, 24.791], [5.481, 7.545, 21.254], [7.881, 9.62, 17.754], [3.643, 7.443, 19.062], [8.494, 7.658, 21.1], [8.831, 8.96, 24.793], [5.32, 2.151, 21.179], [5.329, 0.901, 24.736], [7.098, 2.14, 19.991], [0.081, 8.642, 22.976], [1.803, 7.425, 21.147], [0.972, 7.566, 18.411], [8.828, 0.902, 24.74], [5.53, 9.301, 15.451], [8.831, 2.274, 23.265], [3.58, 10.109, 24.364], [0.083, 0.944, 20.633], [1.829, 8.963, 24.794], [7.547, 10.543, 19.59], [7.18, 5.761, 18.002], [7.082, 0.859, 22.78], [3.579, 8.635, 22.978], [0.219, 2.041, 18.881], [4.513, 8.24, 16.859], [5.97, 2.664, 15.939], [4.586, 1.467, 17.088], [0.079, 3.393, 22.973], [1.601, 3.575, 19.237], [8.548, 1.951, 14.859], [7.081, 8.636, 22.976], [8.827, 6.151, 24.737], [0.008, 7.691, 20.239], [8.898, 1.871, 21.098], [5.419, 1.858, 18.806], [5.33, 3.709, 24.79], [3.576, 6.108, 22.784], [10.052, 6.435, 17.509], [9.02, 8.079, 18.062], [7.077, 6.11, 22.782], [3.579, 3.386, 22.976], [5.328, 6.15, 24.74], [3.578, 4.858, 24.367], [8.831, 3.71, 24.793], [1.827, 2.275, 23.262], [2.5, 4.848, 20.344], [5.33, 8.96, 24.79], [7.08, 4.857, 24.365], [1.829, 6.152, 24.746], [0.861, 4.649, 17.726], [7.298, 6.321, 15.236], [6.112, 10.532, 17.0], [1.25, 2.339, 12.923], [7.972, 2.554, 18.005], [0.701, 2.664, 15.951], [8.971, 4.484, 16.458], [2.239, 9.817, 12.568], [5.33, 5.634, 19.734], [3.381, 10.821, 18.24], [6.595, 8.146, 18.951], [2.7, 8.839, 17.934], [5.644, 3.231, 12.234], [2.563, 0.893, 14.021], [5.162, 7.813, 14.246], [10.191, 9.634, 20.147], [9.585, 2.332, 16.889], [1.97, 4.493, 14.231], [4.987, 5.233, 16.63], [6.551, 2.188, 13.843], [2.627, 4.38, 16.164], [8.487, 7.835, 13.341], [2.302, 10.174, 20.348], [9.815, 1.262, 13.255], [4.147, 1.451, 13.26], [3.744, 0.933, 20.426], [6.946, 4.615, 16.28], [6.317, 0.288, 14.072], [1.221, 5.793, 9.653]]}, "run_times": ["melt and quench of 2 cells with the learned potential PET-MAD, 64 runs (173 atoms): 2,969 to 5,810 s each on 4 vCPUs (AMD EPYC, Intel Xeon).", "r²SCAN relaxation in VASP, 127 runs (173 atoms): 1,730 to 6,597 s each on 16 vCPUs (AMD EPYC, Intel Xeon).", "HSE06 single point in VASP, 4 runs (173 atoms): 1,782 to 3,195 s each on 16 vCPUs (AMD EPYC, Intel Xeon).", "r²SCAN relaxation in VASP, with no result as it passed its time limit: 24,004 s on 16 vCPUs (Intel Xeon)."]}